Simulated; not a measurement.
{"formula": "Mg4Ta2O9", "space_group": "P-3c1", "property": "the optical frequencies, with the atoms that move in each", "method": {"name": "lattice dynamics at Γ, starting from the crystal as relaxed in MS2", "program": "VASP 6.6.1", "run_in": "MS2", "as_run": ["VASP calculated the vibrations at Γ from displacements in MS2, for the relaxed crystal."], "in_general": "The harmonic frequencies at the zone centre of the primitive cell are calculated in the ground state's own method and magnetic order, for a metal or an insulator. They leave out the longitudinal shift, anharmonicity and the rest of the zone, so they can't show that a crystal is stable. Against 15 or more crystals' measurements, r²SCAN's and HSE06's highest frequency was typically 2 or 3% off, more if soft. Our DFT code gives the force constants, or VASP the forces on displaced atoms, from which our own scripts take them. The scripts impose the crystal's symmetry and the acoustic sum rule, and find the modes."}, "notes": ["VASP calculated the vibrations at Γ from displacements in MS2, for the relaxed crystal."], "values": {"lowest_optical_vibration_at_Γ_in_cm⁻¹": 76, "highest_vibration_at_Γ_without_the_longitudinal_shift_in_cm⁻¹": 820}, "structure": {"cell": {"a": 5.148, "c": 13.988}, "sites": [["Mg", "4d", "1/3", "2/3", 0.0165], ["Mg", "4d", "1/3", "2/3", 0.3095], ["Ta", "4c", 0, 0, 0.1427], ["O", "6f", 0.2887, 0, 0.25], ["O", "12g", 0.0291, 0.3476, 0.9154]], "relaxed_in": "MS2", "starting_structure": "a measured one from the Crystallography Open Database"}, "notes_on_the_results": {"notes": ["Optical vibrations at Γ in cm⁻¹, each with the element that has the largest share of its kinetic energy: 76 (×2, 71% Ta), 82 (×2, 66% Ta), 117 (×2, 89% Ta), 119 (85% Ta), 190 (71% Ta), 193 (58% Mg), 197 (60% Ta), 213 (62% Mg), 216 (×2, 54% O), 220 (89% Mg), 235 (×2, 47% Mg), 249 (61% Mg), 253 (×2, 89% O), 263 (×2, 85% O), 276 (85% Mg), 289 (76% O), 298 (×2, 60% O), 304 (×2, 57% Mg), 305 (×2, 50% O), 318 (×2, 52% Mg), 323 (83% Mg), 324 (×2, 59% O), 329 (69% Mg), 334 (×2, 54% O), 352 (70% Mg), 360 (×2, 78% Mg), 361 (×2, 84% Mg), 362 (88% O), 373 (83% O), 379 (×2, 67% Mg), 382 (×2, 82% O), 389 (97% O), 395 (80% O), 400 (×2, 57% O), 411 (83% O), 414 (×2, 77% O), 418 (×2, 69% O), 430 (×2, 80% O), 435 (97% O), 455 (95% O), 467 (97% O), 481 (×2, 95% O), 482 (×2, 95% O), 512 (66% O), 581 (×2, 95% O), 581 (×2, 96% O), 616 (79% O), 627 (×2, 94% O), 630 (×2, 93% O), 634 (97% O), 639 (94% O), 678 (×2, 95% O), 679 (×2, 94% O), 696 (86% O), 766 (99% O), 813 (94% O), 816 (96% O), 820 (97% O). In a polar crystal these are the transverse frequencies.", "Each element's frequency in cm⁻¹, if one of its atoms moved in every primitive cell, all in step, with the other atoms held, as a root mean square over sites and directions: Mg 334, Ta 232 and O 495. The root mean square of all the frequencies at Γ, with the three acoustic ones as zero, is 429 cm⁻¹."]}, "run_times": {"this_calculation": ["VASP, MS2 forces in one displaced cell for Γ phonons, 16 runs (30 atoms, 36 k-points): 3.8 to 7.5 min each on 16 vCPUs, summing to 84 min."]}}